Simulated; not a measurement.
{"formula": "K3Bi2PuS6", "space_group": "C2/m", "property": "relaxed structure and formation energy", "method": {"name": "r²SCAN+rVV10", "program": "dft", "known_error": "On compounds of Pa to Cm in our tests, with or without rVV10, it missed over 50 measured formation enthalpies by 0.07 to 0.08 eV per atom and 147 volumes by 2.2% on average."}, "notes": ["A learned potential took the relaxation's first steps, and DFT finished it. No distortion of lower symmetry was looked for, except any that an order of spins or orbitals brings, so the crystal may be unstable against one.", "The values with spin–orbit coupling rest on a further run, with no atom moved and the spins started along c. All the others leave it out. With Pa to Cm we haven't tested the coupling's effect on the formation energy against measurement, and it can differ much between functionals and between programs.", "The hull is built from a list of measured and predicted phases of these elements, in the same method. Most of those were relaxed by a learned potential and then loosely by DFT, which in a few left the potential's cell as it was.", "In our tests the cohesive energies of Th to Cm missed by up to 1 eV per atom.", "Without spin–orbit coupling, which lowers free atoms of Tl, Pb, Bi and Po, the cohesive energy is too high.", "The density takes Pu's mass number as 244.", "A label such as K1 counts that element's sites, in the structure's order.", "Our list of phases has no other structure of this formula, so none was compared.", "A partly filled 5f shell has several states in r²SCAN, and a calculation can end in one that is up to 0.1 eV per atom above the lowest, with another gap and another ranking of the magnetic orders.", "The moments on plutonium are the spins alone, without the orbital moment, which opposes the spin and is usually as large or larger. The real moments on plutonium, and their order, may be quite different, or they may vanish. With five 5f electrons plutonium's real moment is about 1 μB at most, and with six it is zero, so a larger spin here doesn't mean a larger real moment.", "Plutonium has no stable isotope, so this crystal is radioactive.", "Its two gaps alone don't show whether spin–orbit coupling has inverted the bands.", "With spin–orbit coupling a gap in r²SCAN+rVV10 is usually too narrow, unless the bands are inverted, so it needn't be nearer the real one than the gap without.", "r²SCAN+rVV10 can choose the wrong magnetic order, or give one to a crystal that really has none."], "values": {"formation_energy_eV_per_atom": -1.297, "energy_above_hull_meV_per_atom": 0, "cohesive_energy_eV_per_atom": 3.8, "band_gap_eV": 1.03, "gap_is_direct": true, "least_direct_gap_eV": 1.03, "density_g_per_cm3": 5.01, "volume_Å3_per_atom": 26.83, "magnetic_order": "antiferromagnetic", "kind_of_order_is_decided_in_this_method": true, "net_moment_μB_per_formula_unit": 0.0, "formation_energy_with_spin_orbit_eV_per_atom": -1.229, "band_gap_with_spin_orbit_eV": 0.59, "dimensions_of_bonding": 3, "is_polar": false, "nearest_neighbours_Å": {"Pu–S": 2.81, "Bi–S": 2.84, "K–S": 3.17}, "neighbours": {"K1": "6 S (4 at 3.17 and 2 at 3.18 Å) [KS₆ octahedron, angles 80 to 100°]", "K2": "6 S at 3.18 Å [KS₆ octahedron, angles 80 to 100°]", "Bi": "6 S at 2.84 Å [BiS₆ octahedron, angles 86 to 94°]", "Pu": "6 S (4 at 2.81 and 2 at 2.84 Å) [PuS₆ octahedron, angles 87 to 93°]", "S1": "1 Pu at 2.84 Å, 2 Bi at 2.84 Å and 3 K at 3.18 Å", "S2": "1 Pu at 2.81 Å, 2 Bi at 2.84 Å and 3 K (1 at 3.17 and 2 at 3.18 Å)"}, "lowest_mixture_of_other_formulas": [{"formula": "KBiS2", "space_group": "R-3m", "share_of_atoms": 0.667, "formation_energy_eV_per_atom": -0.952, "structure_is_from": "the Materials Project"}, {"formula": "KPuS2", "space_group": "R-3m", "share_of_atoms": 0.333, "formation_energy_eV_per_atom": -1.972, "structure_is_by_analogy": true}], "energy_above_that_mixture_meV_per_atom": -5}, "structure": {"cell": {"a": 7.156, "b": 12.364, "c": 7.662, "beta": 108.19}, "sites": [["K", "2a", 0, 0, 0], ["K", "4g", 0, 0.3312, 0], ["Bi", "4h", 0, 0.1665, 0.5], ["Pu", "2d", 0, 0.5, 0.5], ["S", "4i", 0.2389, 0, 0.713], ["S", "8j", 0.2359, 0.3348, 0.7104]], "relaxed_in": "r²SCAN+rVV10", "before_relaxation": {"source": "a calculated one from the Alexandria database", "space_group": "C2/m", "cell": {"a": 7.213, "b": 12.494, "c": 7.757, "beta": 108.04}, "sites": [["K", "2a", 0, 0, 0], ["K", "4g", 0, 0.3308, 0], ["Bi", "4h", 0, 0.1663, 0.5], ["Pu", "2d", 0, 0.5, 0.5], ["S", "4i", 0.2405, 0, 0.7079], ["S", "8j", 0.2333, 0.3357, 0.7073]]}}, "notes_on_the_results": {"notes": ["Through its 6 S, Bi shares edges with 3 Bi and 3 Pu. Through its 6 S, Pu shares edges with 6 Bi. That count leaves out K.", "The formation energy is relative to bcc K, rhombohedral Bi, distorted δ-Pu (not its usual form, antiferromagnetic in r²SCAN+rVV10, unlike the real metal) and orthorhombic S₈.", "Its gap is called direct or indirect in the zone of the magnetic cell, which is twice as large as the crystal's primitive cell and folds its bands. r²SCAN puts the filled 5f levels of plutonium too high and the empty ones too low, so the real gap may be much wider than r²SCAN's."]}, "run_times": {"relaxation_and_ground_state": ["The learned potential PET-OMat, first guess at the structure, which DFT may not use (12 atoms): 10 s on 4 vCPUs (Intel Xeon).", "r²SCAN+rVV10 single point, 6 runs (12 atoms, spin-polarised): from 96 s (3×3×3 k-mesh, light settings) to 4.7 min (30 k-points) on 4 vCPUs (Intel Xeon), summing to 15 min.", "r²SCAN+rVV10 single point, 9 runs (spin-polarised): from 40 s (24 atoms, 12 k-points, light settings) to 4.8 min (24 atoms, 64 k-points) on 16 vCPUs (Intel Xeon), summing to 23 min.", "r²SCAN+rVV10 relaxation, 4 runs (spin-polarised): from 54 s to 5.4 min (both of those: 24 atoms, 18 k-points, 2 steps) on 16 vCPUs, summing to 12 min.", "r²SCAN+rVV10 single point with band energies, 3 runs (24 atoms, spin-polarised): from 2.9 min (12 k-points, bands at 8 k-points) to 4.6 min (64 k-points, bands at 59 k-points) on 16 vCPUs (Intel Xeon), summing to 12 min.", "r²SCAN+rVV10+SOC single point with band energies, 2 runs (24 atoms, 12 k-points): 11 min (bands at 8 k-points) and 73 min (with a search for the band edges over many further k-points) on 16 vCPUs (Intel Xeon).", "Together these used 36 vCPU-hours."]}}